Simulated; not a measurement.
{"formula": "CuAuAl2S4", "space_group": "I-42m", "property": "lattice thermal conductivity", "of": {"temperature_K": 600}, "method": {"name": "the phonons' Boltzmann equation by relaxation times, with three-phonon and isotope scattering, and wave-like tunnelling between branches, on forces from r²SCAN", "program": "The DFT code and phono3py 4.13, with our own scripts for the force constants", "known_error": "In our tests near 300 K, some in PBEsol, crystals that were too anharmonic for this method or had imaginary modes came out at 0.3 to 4 times the measured value."}, "notes": ["Cu and Au are ordered here on sites with like surroundings, over which a real sample may mix them at random. The conductivity is the ordered model's. Scattering by disorder is left out, so the disordered alloy's may be several times lower, above all where it mixes unlike masses.", "Wavevectors q are in the reciprocal axes of the conventional cell.", "The values leave out spin–orbit coupling.", "The remaining notes are on the crystal's structure and ground state.", "r²SCAN puts Cu's and Ag's filled d levels too high, so such a compound's gap is typically 0.6 to 1.1 eV too narrow, and can close."], "caution": "Some of these results are doubtful; see the notes after them.", "values": {"conductivity_W_per_m_K": null}, "structure": {"cell": {"a": 5.324, "c": 11.023}, "sites": [["Cu", "2a", 0, 0, 0], ["Au", "2b", 0, 0, 0.5], ["Al", "4d", 0, 0.5, 0.25], ["S", "8i", 0.234, 0.234, 0.1338]], "relaxed_in": "r²SCAN", "starting_structure": "a calculated one from the Alexandria database"}, "ground_state": {"method": "r²SCAN", "program": "dft", "energy_above_hull_meV_per_atom": 99, "magnetic_order": "none"}, "notes_on_the_results": {"notes": ["The conductivity isn't settled, since the fitted force constants give imaginary phonons, among them a long sound wave of 5i cm⁻¹ at q = (0, 0, 1/5) (in the Brillouin zone of I-42m), moving the atoms mostly perpendicular to c, with 67% of its kinetic energy on Au and 18% on S, which may be the fit's error or a real instability.", "With the imaginary modes simply left out, phono3py gives 0.79 W/(m K) at 600 K, as a mean over directions, with principal values from 0.49 to 0.94. That is by relaxation times and tunnelling, and without four-phonon scattering. It may be far off, and counts as no value. In our test in DFT, five real crystals with modes of up to 110i cm⁻¹ came out at 0.3 to 1.9 times their measured conductivities.", "In its harmonic spectrum, by frozen waves, a mode at Γ or on the zone's boundary is too soft, beside the calculation's noise, to be sure of its frequency or that it's real."]}, "run_times": {"this_property": ["Drawing of randomly displaced supercells: 1 s on 4 vCPUs (Intel Xeon).", "r²SCAN single point, 70 runs: from 4 s (24 atoms, 32 k-points) to 17 s (40 atoms, 24 k-points) on 16 vCPUs, summing to 10 min.", "r²SCAN single point, 74 runs: from 10 s (24 atoms, 9 k-points) to 30 s (32 atoms, 12 k-points) on 4 vCPUs (Intel Xeon), summing to 22 min.", "r²SCAN DFPT permittivity and Born charges with their ground state (8 atoms, 147 k-points, further k-points of its own for the field's response): 10 s on 16 vCPUs (AMD EPYC).", "phono3py, harmonic phonons, after a fit of force constants to given forces (8 atoms, 1,210 q-points): 18 s on 16 vCPUs (Intel Xeon).", "phono3py, phonon Boltzmann transport by relaxation times with three-phonon scattering, after a fit of force constants to given forces (8 atoms, 1,210 q-points): 58 s on 16 vCPUs (Intel Xeon).", "Together these used 4.5 vCPU-hours."]}}